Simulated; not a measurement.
{"formula": "NdZnSbO", "space_group": "P4/nmm", "property": "dielectric response", "method": {"name": "r²SCAN perturbation theory, at 0 K", "program": "our DFT code", "known_error": "In our tests against measurements, in r²SCAN, electronic permittivities of main-group and closed-shell compounds were typically 4% too high (65 crystals), and static ones from 20 to 40 were 16% off (20, mostly measured at room temperature); in oxides with 4f in the core, three electronic ones were within 7% and four static ones under 30 were 1 to 22% off."}, "notes": ["In our tests on crystals that have gaps under 1.5 eV and no Pb or Bi, the electronic permittivity was up to 40% off.", "The indices and the reflectance, at normal incidence, hold well below the gap and above the vibrations, and the polarisability is by Clausius and Mossotti's relation. A single permittivity is a mean over directions, and the single index and the reflectance follow from the mean electronic permittivity. The principal indices are listed lowest first, and the birefringence is their spread.", "Tensors have x along a and y in the plane of a and b, and a Born tensor is that of the atom at its site's listed position, with a row for each direction of the field.", "The listed frequencies are harmonic, at Γ and transverse, with each degenerate set given once. Stability away from Γ wasn't calculated.", "The remaining notes are on the crystal's structure and ground state.", "Nd is calculated as trivalent, with its 4f electrons held in the core, so their moment and levels are left out. Its PAW file is pslibrary's, regenerated with an added f projector that was set by agreement with VASP.", "The ground state's band edges weren't searched for again with spin–orbit coupling, so its gap with that may be too wide. The ground state's two gaps alone don't show whether spin–orbit coupling has inverted the bands.", "With spin–orbit coupling a gap in r²SCAN is usually too narrow, unless the bands are inverted, so it needn't be nearer the real one than the gap without.", "The ground state's values with spin–orbit coupling are our DFT code's without it, plus the changes that VASP finds in r²SCAN, since our DFT code can't add it with our PAW files that hold 4f electrons in the core."], "caution": "Some of these results are doubtful; see the notes after them.", "structure": {"origin_choice": 2, "cell": {"a": 4.171, "c": 9.57}, "sites": [["Nd", "2c", 0.25, 0.25, 0.3829], ["Zn", "2a", 0.75, 0.25, 0], ["Sb", "2c", 0.25, 0.25, 0.8191], ["O", "2b", 0.75, 0.25, 0.5]], "relaxed_in": "r²SCAN", "starting_structure": "a calculated one from the Materials Project"}, "values": {"static_permittivity": 23.8, "electronic_permittivity": 10.4, "ionic_permittivity": 13.4, "refractive_index": 3.22, "principal_refractive_indices": [2.878, 3.375, 3.375], "birefringence": 0.497, "reflectance_below_the_gap": 0.276, "electronic_polarisability_Å3_per_formula_unit": 15.0, "static_permittivity_tensor": [[25.0, 0, 0], [0, 25.0, 0], [0, 0, 21.2]], "electronic_permittivity_tensor": [[11.4, 0, 0], [0, 11.4, 0], [0, 0, 8.28]], "born_charges_e": [{"site": "Nd", "mean": 4.97, "tensor": [[4.73, 0, 0], [0, 4.73, 0], [0, 0, 5.44]]}, {"site": "Zn", "mean": 1.65, "tensor": [[2.02, 0, 0], [0, 2.02, 0], [0, 0, 0.91]]}, {"site": "Sb", "mean": -2.97, "tensor": [[-3.4, 0, 0], [0, -3.4, 0], [0, 0, -2.11]]}, {"site": "O", "mean": -3.64, "tensor": [[-3.35, 0, 0], [0, -3.35, 0], [0, 0, -4.24]]}], "infrared_active_frequencies_cm-1": [54, 75, 131, 197, 322, 407], "permittivity_that_each_adds": [1.73, 2.29, 4.26, 0.61, 3.1, 1.42], "other_optical_frequencies_cm-1": [57, 120, 124, 147, 157, 171, 334, 441], "highest_polar_longitudinal_frequency_cm-1": 506}, "ground_state": {"method": "r²SCAN", "program": "our DFT code", "energy_above_hull_meV_per_atom": 0, "magnetic_order_without_4f_moments": "none"}, "notes_on_the_results": {"notes": ["The least direct gap is only 0.46 eV in r²SCAN, whose gaps are usually too narrow, so the electronic permittivity and the figures that grow with it may be too large. In our tests r²SCAN's ε∞ was 7% above measurement in GaAs, but 29% in Cu₂O, whose band edge has d states.", "Of the 13.4 that the ions add to the mean permittivity, 4.26 comes from the vibration at 131 cm⁻¹ (kinetic energy 54% Zn and 45% Sb), 3.10 from that at 322 cm⁻¹ (91% O) and 2.29 from that at 75 cm⁻¹ (52% Nd, 34% Sb and 12% Zn). The lowest vibration that adds 0.1 or more is at 54 cm⁻¹ (49% Nd, 27% Zn and 20% Sb), and adds 1.73. The polar vibrations' mean frequency, weighted by what each adds and taken over inverse squares, is 101 cm⁻¹.", "The lowest optical vibration's kinetic energy is 49% Nd, 27% Zn and 20% Sb, and the highest one's 100% O.", "Spin–orbit coupling more than halves the gap in r²SCAN, so these values, which leave it out, may be far off.", "The structure's symmetry forbids piezoelectricity.", "The remaining notes are on the crystal's structure and ground state.", "Without spin–orbit coupling, a narrow gap in r²SCAN of a compound of Sb, Te, Hg or Tl can be too wide as well as too narrow."]}, "run_times": {"this_property": ["Our DFT code, r²SCAN DFPT Γ-point phonons, permittivity and Born charges with their ground state (8 atoms, 256 k-points, 1,024-point k-mesh for the field's response in a reduced basis, 2,048-point k-mesh for the sum of the electric susceptibility): 3.3 min on 16 vCPUs (AMD EPYC)."]}}